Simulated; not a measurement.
{"formula": "Ca3Au3In", "space_group": "Pnma", "property": "surface energy and work function", "of": {"face": "(1 0 1)", "termination": "2 Au, with Au at 0.43 Å beneath it as cut"}, "method": {"name": "r²SCAN on a slab", "program": "dft", "known_error": "In our r²SCAN tests, work functions were 0.2 eV too low on average and up to 0.7 (37 faces of 16 crystals), and five elements' mean surface energies within 21% of measurement; compounds' are untested."}, "notes": ["The surface stress is rough: in our test on one face of a metal, it went from 0.8 to 1.9 N/m with the mesh and the thickness.", "The slab is bare and stoichiometric. A learned potential (PET-OMat) chose its cut and starting positions, from which r²SCAN relaxed it. A reconstruction may have been missed, and no other thickness was tried.", "The values leave out spin–orbit coupling."], "values": {"surface_energy_J_per_m2": 0.84, "work_function_eV": 3.45, "tensile_surface_stress_averaged_over_directions_N_per_m": 0.2, "outer_atoms_move_out_from_slab_middle_A": {"Au": {"least": -0.4, "greatest": -0.07}}}, "structure": {"cell": {"a": 16.658, "b": 4.577, "c": 8.961}, "sites": [["Ca", "4c", 0.0563, 0.25, 0.2495], ["Ca", "4c", 0.1333, 0.25, 0.8686], ["Ca", "4c", 0.3441, 0.25, 0.0245], ["Au", "4c", 0.0298, 0.25, 0.5845], ["Au", "4c", 0.2385, 0.25, 0.3254], ["Au", "4c", 0.452, 0.25, 0.532], ["In", "4c", 0.2923, 0.25, 0.6351]], "relaxed_in": "r²SCAN", "starting_structure": "a calculated one from the Materials Project", "slab": {"atoms": 56, "thickness_A": 15.8, "surface_cell": {"a": 4.58, "b": 18.92, "gamma": 90.0}}}, "ground_state": {"method": "r²SCAN", "program": "dft", "energy_above_hull_meV_per_atom": 0, "magnetic_order": "none"}, "notes_on_the_results": {"notes": ["The cut breaks 16.2 Ca–Au (3.03 to 3.24 Å), 9.2 Ca–Ca (3.75 to 3.86 Å), 4.6 Au–Au (2.92 Å), 4.6 Au–In (2.90 Å) and 4.6 Ca–In (3.38 to 3.59 Å) bonds per nm², for the two new faces together.", "Another cut of this face gives 0.79 J/m², as the mean of its two sides.", "Another cut of this face gives 0.81 J/m², as the mean of its two sides."]}, "run_times": {"this_property": ["The learned potential PET-OMat, first guess at the structure, which DFT may not use (28 atoms): 8 s on 4 vCPUs (AMD EPYC).", "The learned potential PET-OMat, screening and relaxations of candidate slabs, 4 runs: from 69 s (at most 112 atoms, 1 face) to 5.7 min (at most 112 atoms, 12 faces) on 16 vCPUs (AMD EPYC), summing to 10 min.", "r²SCAN relaxation in a fixed cell, 8 runs (cell with vacuum): from 58 s (28 atoms, 40 k-points, 4 steps) to 3.7 min (56 atoms, 16 k-points, 5 steps) on 16 vCPUs (AMD EPYC), summing to 16 min.", "r²SCAN single point, 11 runs: from 65 s (28 atoms, 84 k-points, cell with vacuum) to 2.5 min (56 atoms, 48 k-points, cell with vacuum) on 16 vCPUs (AMD EPYC), summing to 19 min.", "Together these used 12 vCPU-hours.", "These runs were for 8 cuts of its faces together."]}}